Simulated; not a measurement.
{"formula": "Rb3Y3NpSe8", "space_group": "R-3m", "property": "orbital make-up of the electronic states", "method": {"name": "r²SCAN+rVV10, with Löwdin's projections of the states", "program": "our DFT code", "known_error": "In our tests on 61 crystals, our DFT code and VASP agreed within 0.05 eV on a centre and 1 point on a share nine times in ten, but another choice of orbitals often changes a share by 10 to 60% of itself, and typically moves a centre by 0.1 eV, or by 0.3 for an early metal's d and 0.7 for a metal's p."}, "notes": ["Our DFT code projects the states on free atoms' orbitals, made orthogonal by Löwdin's method, and our own script averages over energy, so counts and shares are approximate.", "The remaining notes are on the crystal's structure and ground state.", "A partly filled 5f shell has several states in r²SCAN, and a calculation can end in one that is up to 0.1 eV per atom above the lowest, with another gap and another ranking of the magnetic orders.", "The ground state's moments on neptunium are the spins alone, without the orbital moments that spin–orbit coupling brings. The real moments on neptunium, and their order, may be quite different, or they may vanish.", "r²SCAN puts the filled 5f levels of neptunium too high and the empty ones too low, so the real gap may be much wider than r²SCAN's.", "With spin–orbit coupling a gap in r²SCAN+rVV10 is usually too narrow, so it needn't be nearer the real one than the gap without.", "r²SCAN+rVV10 can choose the wrong magnetic order, or give one to a crystal that really has none."], "caution": "The crystal's structure or ground state is in some doubt; see the notes after the results.", "structure": {"cell": {"a": 8.327, "c": 24.018}, "sites": [["Rb", "9d", 0.5, 0, 0.5], ["Y", "9e", 0.5, 0, 0], ["Np", "3a", 0, 0, 0], ["Se", "6c", 0, 0, 0.2679], ["Se", "18h", 0.1651, 0.8349, 0.0648]], "relaxed_in": "r²SCAN+rVV10", "starting_structure": "a calculated one from the Alexandria database"}, "values": {"filled_shells": null, "shares_of_the_band_edges_percent": null}, "ground_state": {"method": "r²SCAN+rVV10", "program": "our DFT code", "energy_above_hull_meV_per_atom": 9, "magnetic_order": "antiferromagnetic"}, "notes_on_the_results": {"notes": ["A run for this analysis departs from the ground state's: the gap between the same k-points is 1.07 eV in place of 1.46. So one of the two isn't converged, or they are in different states. For that reason its figures, which follow, don't count as the crystal's values. Filled states per atom, of the shells that this analysis covers, with their centre, and in brackets their mean energies around the 10% and the 90% mark: Rb 4p, 6.0 electrons at −10.64 eV (−11.06 to −10.47); Y 4d, 1.7 electrons at −2.74 eV (−10.63 to −1.26); Np 6d, 2.3 electrons at −3.53 eV (−11.95 to −1.55); Np 5f, 3.9 electrons at −0.77 eV (−1.73 to −0.18); Se 4p, 4.8 electrons at −1.74 eV (−2.85 to −0.76). Energies are from the valence-band top, and states are counted down to −12 eV, or −17 for Rb 4p, Y 4d, Np 6d and Se 4p. A shell may have gaps between its marks, and a little weight in a distant band can pull either one far out. The d shells of Y and Np are wide enough to take in part of their neighbours' states, so their counts can be too high. The highest energy at which Rb 4p holds most of the states is −10.34 eV, and the next band begins 6.85 eV above that. In reality the 5f states of Np are much changed by spin–orbit coupling and by correlation, which are left out, so their figures are only a rough guide.", "A run for this analysis departs from the ground state's: the gap between the same k-points is 1.07 eV in place of 1.46. So one of the two isn't converged, or they are in different states. For that reason its figures, which follow, don't count as the crystal's values. States within 0.3 eV of the valence-band top: 52% Np 5f, 42% Se 4p and 3% Y 4d. The highest filled state itself is 60% Se 4p, 38% Np 5f and 1% Y 4d. The d shell of Y is wide enough to take in part of its neighbours' states, so its share can be too high. States within 0.3 eV of the conduction-band bottom: 81% Np 5f, 13% Se 4p and 3% Y 4d. The lowest empty state itself is 85% Np 5f, 7% Y 4d and 6% Se 4p. The analysis covers only Y 4d, Np 6d, Np 5f and Se 4p, so any other shell, such as the s of Rb, Y and Np, counts among the other orbitals, however large its part. In reality the 5f states of Np are much changed by spin–orbit coupling and by correlation, which are left out, so their figures are only a rough guide.", "The remaining notes are on the crystal's structure and ground state.", "The ground state's band edges weren't searched for again with spin–orbit coupling, so its gap with that may be too wide."]}, "run_times": {"this_property": ["Our DFT code, r²SCAN+rVV10 single point with density of states, 2 runs (30 atoms, 210-point k-mesh for the density of states, spin-polarised): 10 min (3×3×3 k-mesh) and 15 min (48 k-points) on 16 vCPUs (Intel Xeon)."]}}